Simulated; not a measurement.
{"formula": "LaPd2Bi2", "space_group": "P2_1/m", "property": "relaxed structure and formation energy", "method": {"name": "r²SCAN+rVV10", "program": "dft"}, "notes": ["The values with spin–orbit coupling rest on a further run, with no atom moved. All the others leave it out. In our tests on four compounds of Pb, formation energies lay 0.12 eV per atom below measured enthalpies on average without the coupling, and 0.03 below with it.", "The hull is built from a list of measured and predicted phases of these elements, in the same method. Most of those were relaxed by a learned potential and then loosely by DFT, which in a few left the potential's cell as it was.", "In our tests the cohesive energies of 22 transition metals missed by 0.4 eV per atom on average, and a compound carries its elements' errors in proportion.", "Without spin–orbit coupling, which lowers free atoms of Tl, Pb, Bi and Po, the cohesive energy is too high.", "The states at the Fermi level are averaged over about 0.1 eV.", "A label such as Pd1 counts that element's sites, in the structure's order.", "The formation energy is relative to double hcp La, fcc Pd (ferromagnetic in r²SCAN+rVV10, unlike the real metal; the moments lower that metal by about 10 meV per Pd atom) and rhombohedral Bi."], "values": {"formation_energy_eV_per_atom": -0.723, "energy_above_hull_meV_per_atom": 56, "cohesive_energy_eV_per_atom": 4.37, "band_gap_eV": 0.0, "states_at_fermi_level_per_eV_per_atom": 0.46, "unenhanced_sommerfeld_coefficient_mJ_per_K2_per_mol_of_atoms": 1.08, "density_g_per_cm3": 10.43, "volume_Å3_per_atom": 24.5, "magnetic_order": "none", "formation_energy_with_spin_orbit_eV_per_atom": -0.68, "band_gap_with_spin_orbit_eV": 0.0, "states_at_fermi_level_with_spin_orbit_per_eV_per_atom": 0.46, "dimensions_of_bonding": 3, "is_polar": false, "nearest_neighbours_Å": {"Pd–Bi": 2.65, "La–Pd": 3.11}, "neighbours": {"La": "8 Pd (1 at 3.11 and 7 at 3.51 to 3.77 Å) and 9 Bi at 3.49 to 3.82 Å", "Pd1": "5 Bi (1 at 2.65, 3 at 2.75 and 1 at 2.78 Å) and 4 La (2 at 3.63 and 2 at 3.77 Å)", "Pd2": "4 Bi (1 at 2.75, 2 at 2.76 and 1 at 2.81 Å), 2 Pd at 2.98 Å and 4 La (1 at 3.11, 2 at 3.51 and 1 at 3.74 Å)", "Bi1": "5 Pd at 2.65 to 2.81 Å and 4 La (2 at 3.49 and 2 at 3.70 Å) [1 more La at 3.82 Å]", "Bi2": "4 Pd (3 at 2.75 and 1 at 2.78 Å), 4 Bi (2 at 3.37 and 2 at 3.42 Å) and 4 La (1 at 3.67, 2 at 3.71 and 1 at 3.74 Å) [distorted cuboctahedron]"}, "lowest_mixture_of_other_formulas": [{"formula": "LaPdBi", "space_group": "F-43m", "share_of_atoms": 0.6, "formation_energy_eV_per_atom": -1.094, "structure_is_from": "the Materials Project"}, {"formula": "PdBi", "space_group": "P6_3/mmc", "share_of_atoms": 0.4, "formation_energy_eV_per_atom": -0.306, "structure_is_from": "the Materials Project"}], "energy_above_that_mixture_meV_per_atom": 56}, "structure": {"cell": {"a": 4.814, "b": 4.794, "c": 10.616, "beta": 90.64}, "sites": [["La", "2e", 0.2292, 0.25, 0.2345], ["Pd", "2e", 0.2462, 0.25, 0.6278], ["Pd", "2e", 0.8167, 0.25, 0.007], ["Bi", "2e", 0.3063, 0.25, 0.8765], ["Bi", "2e", 0.7466, 0.25, 0.4995]], "relaxed_in": "r²SCAN+rVV10", "before_relaxation": {"source": "a calculated one from the Alexandria database", "space_group": "P2_1/m", "cell": {"a": 4.921, "b": 4.816, "c": 10.7, "beta": 90.26}, "sites": [["La", "2e", 0.2227, 0.25, 0.2318], ["Pd", "2e", 0.2428, 0.25, 0.6286], ["Pd", "2e", 0.8229, 0.25, 0.0048], ["Bi", "2e", 0.3158, 0.25, 0.8775], ["Bi", "2e", 0.7464, 0.25, 0.5028]]}}, "notes_on_the_results": {"notes": ["DFT reaches this structure both by itself and after a learned potential has taken the relaxation's first steps. No distortion of lower symmetry was looked for, except any that an order of spins or orbitals brings, so the crystal may be unstable against one.", "Another structure of this formula, one built by analogy with a form of LaPd₂Sb₂, in space group P4/nmm, lies 8 meV per atom above the crystal.", "No lower state came from starting with parallel spins."], "on_the_method": {"known_error": "On compounds with a large volume per atom in our tests, it missed measured formation enthalpies by 0.06 eV per atom and volumes by 1.7% on average. Its competing phases and elements may have used any of our builds. Put on one zero, their energies agreed within 0.13 meV per atom in nine of ten, but about one magnetic run in fifty ended in another state."}}, "run_times": {"relaxation_and_ground_state": ["The learned potential PET-MAD, first guess at the structure, which DFT may not use (10 atoms): 11 s on 4 vCPUs (Intel Xeon).", "r²SCAN+rVV10 single point, 3 runs (10 atoms): from 10 s (40 k-points, spin-polarised) to 13 s (128 k-points, light settings) on 4 vCPUs (AMD EPYC), summing to 33 s.", "r²SCAN+rVV10 single point, 3 runs (10 atoms): from 9 s (128 k-points, spin-polarised, light settings) to 14 s (360 k-points) on 16 vCPUs (AMD EPYC), summing to 32 s.", "r²SCAN+rVV10 relaxation, 3 runs (10 atoms): from 10 s (60 k-points, 5 steps) to 21 s (168 k-points, 8 steps) on 16 vCPUs (AMD EPYC), summing to 42 s.", "r²SCAN+rVV10 single point with band energies (10 atoms, 196 k-points, bands at 282 k-points): 20 s on 16 vCPUs (AMD EPYC).", "r²SCAN+rVV10 single point with density of states (10 atoms, 72 k-points, 576-point k-mesh for the density of states): 12 s on 16 vCPUs (AMD EPYC).", "r²SCAN+rVV10+SOC single point with density of states (10 atoms, 72 k-points, 576-point k-mesh for the density of states): 45 s on 16 vCPUs (AMD EPYC).", "Together these used 43 vCPU-minutes."]}}